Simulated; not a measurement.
{"formula": "MgZrIrIn", "space_group": "F-43m", "property": "point defect", "of": {"defect": "In vacancy"}, "method": {"name": "HSE06 supercell at one k-point, with the atoms held where r²SCAN left them after a search in PBEsol, and corrected for its size", "program": "VASP 6.6.1, with our DFT code for the band gap and the permittivities, and pydefect 0.10.1 for the correction"}, "notes": ["Charges from +3 to −3 were calculated, in a supercell of 52 atoms whose images lie 10.4 Å apart. There, at one mean-value k-point, away from Γ, VASP relaxed ten defect structures with PBEsol, and then, with r²SCAN, the best at each charge that the defect held. A relaxation stops, often at its first step in the second functional, once it is predicted to gain under 4 meV more in the first or 8 meV in the second, and that gain is counted. One that runs out of steps may have up to 50 meV left. The size correction (after Kumagai and Oba) uses a static permittivity of 36.", "This method can miss carriers that trap themselves on low-spin Co in its oxides, so it may miss one on Ir here, and a shallow level may in truth be deep.", "Only the nearest neighbours are listed, so longer bonds may be left out.", "A shallow level's depth isn't the hybrid's own, since the model takes its mass and permittivity from the study in r²SCAN.", "The remaining notes are on the crystal's structure and ground state.", "In an intermetallic compound, boride, carbide or silicide of a transition metal, the gap in r²SCAN can be too wide as well as too narrow."], "caution": "Some of these results are doubtful; see the notes after them.", "structure": {"cell": {"a": 6.596}, "sites": [["Mg", "4a", 0, 0, 0], ["Zr", "4c", 0.25, 0.25, 0.25], ["Ir", "4b", 0.5, 0.5, 0.5], ["In", "4d", 0.75, 0.75, 0.75]], "relaxed_in": "r²SCAN", "starting_structure": "a calculated one from the Open Quantum Materials Database"}, "values": {"host_band_gap_eV": 1.1, "stable_charges": [0, -1, -2, -3], "transition_levels": [{"charges": "0/-1", "above_valence_band_eV": 0.0, "below_conduction_band_eV": 1.1, "kind": "shallow acceptor"}, {"charges": "-1/-2", "above_valence_band_eV": 0.03, "below_conduction_band_eV": 1.07, "kind": "shallow acceptor"}, {"charges": "-2/-3", "above_valence_band_eV": 0.07, "below_conduction_band_eV": 1.04, "kind": "shallow acceptor"}]}, "ground_state": {"method": "r²SCAN", "program": "our DFT code", "energy_above_hull_meV_per_atom": 28, "magnetic_order": "none"}, "notes_on_the_results": {"notes": ["VASP then ran HSE06 on two of the defect's structures and on the perfect cell, with the atoms held. Those are the states that were stable in r²SCAN or might become so, and the hybrid hasn't tested any other charge. The valence-band top is the perfect cell's highest level, moved by r²SCAN's step from its k-point to the true top, and the gap of 1.1 eV is HSE06's by our DFT code. These values leave out spin–orbit coupling, which narrows the ground state's gap by 0.02 eV.", "As the Fermi level rises through the gap, the defect's charge goes from 0 to −1, then −2, then −3. (0/−1) is shallow: no deeper state of its hole was found, and a hydrogen-like model with a calculated band mass of 0.71 free-electron masses binds it by under 0.01 eV. (−1/−2) is shallow: no deeper state of its hole was found, and a hydrogen-like model with a calculated band mass of 0.71 free-electron masses binds it by roughly 0.031 eV. (−2/−3) is shallow: no deeper state of its hole was found, and a hydrogen-like model with a calculated band mass of 0.71 free-electron masses binds it by roughly 0.069 eV. No positive state was found to be stable in the gap.", "Counting from the valence-band top, the study from r²SCAN's energies, in the same gap, has (0/−1) shallow, under 0.01 eV from the valence-band top by a hydrogen-like model; (−1/−2) shallow, about 0.031 eV from the valence-band top by a hydrogen-like model; (−2/−3) shallow, about 0.069 eV from the valence-band top by a hydrogen-like model.", "At a charge of −3, one Mg atom nearby moves 1.0 Å towards the site, and then has 3 Ir at 2.79 Å, 3 Zr at 2.82 Å, 3 Mg at 3.02 Å and 3 In at 3.20 Å, while 3 other Mg atoms move 1.0 Å towards the site.", "In HSE06 some of the charge is in a band at a charge of −2, so that state is left out.", "These further numbers aren't settled. A state at a charge of −2 isn't counted, since some of the charge is in a band. If it is counted, then by HSE06's own states, at −2 and −3, (−2/−3) lies 0.25 eV above the valence-band top. The energy of so spread a hole depends on the cell. At its one k-point, the perfect crystal's highest filled level lies 0.25 eV below the valence-band top, and the hole gains up to 0.14 eV by exchange with itself."], "on_the_method": {"known_error": "This sort of defect wasn't checked systematically, but donors' levels deeper than 0.1 eV were 0.3 eV from measured ones on average, and anion vacancies' 0.5 eV."}}, "run_times": {"this_property": ["Our DFT code, r²SCAN single point (4 atoms, 5×5×5 k-mesh): 4 s on 4 vCPUs (AMD EPYC).", "Our DFT code, HSE06 single point with band energies (4 atoms, 6×6×6 k-mesh, bands at 2 k-points): 23 s on 16 vCPUs (AMD EPYC).", "Our DFT code, r²SCAN single point with band energies (4 atoms, 7×7×7 k-mesh, bands at 4 k-points): 3 s on 4 vCPUs (AMD EPYC).", "Our DFT code, r²SCAN DFPT Γ-point phonons, permittivity and Born charges with their ground state (4 atoms, 6×6×6 k-mesh, further k-points of its own for the field's response): 15 s on 4 vCPUs (AMD EPYC).", "pydefect, finite-size charge corrections, 13 runs: 1 to 2 s each on 4 vCPUs, summing to 25 s.", "Its runs, timed or not, include those on the perfect crystal, and the semilocal search for the defect's structures."]}}